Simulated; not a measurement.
{"formula": "YScAl", "space_group": "Cmcm", "property": "electric field gradients and quadrupole couplings", "method": {"name": "r²SCAN", "program": "dft", "known_error": "In our tests on 74 crystals, 83 quadrupole couplings of various elements lay typically 10% from the measured ones, and within 25% four times in five, though small ones can be far off."}, "notes": ["The gradients are for atoms at rest. Vzz is the tensor's principal value of largest size. A coupling is the size of eQVzz/h, for the isotope's tabulated quadrupole moment Q (Stone, IAEA, INDC(NDS)-0833, 2021)."], "caution": "Some of these results are doubtful; see the notes after them.", "values": {"sites": {"Y": {"Vzz_1e21_V_per_m2": 2.03, "asymmetry": 0.61}, "Sc": {"Vzz_1e21_V_per_m2": 2.03, "asymmetry": 0.73, "isotope": "45Sc", "quadrupole_coupling_size_MHz": 10.8, "highest_NQR_line_MHz": 2.18}, "Al": {"Vzz_1e21_V_per_m2": -0.54, "asymmetry": 0.64, "Vzz_axis": "along c", "isotope": "27Al", "quadrupole_coupling_size_MHz": 1.93, "highest_NQR_line_MHz": 0.54}}}, "structure": {"cell": {"a": 3.611, "b": 15.697, "c": 5.09}, "sites": [["Y", "4c", 0, 0.0774, 0.25], ["Sc", "4c", 0, 0.7665, 0.25], ["Al", "4c", 0, 0.41, 0.25]], "relaxed_in": "r²SCAN", "starting_structure": "a calculated one from the Alexandria database"}, "ground_state": {"method": "r²SCAN", "program": "dft", "energy_above_hull_meV_per_atom": 37, "magnetic_order": "none"}, "notes_on_the_results": {"notes": ["By Löwdin's projections, Al's p orbital along the axis of Vzz holds 0.89 electrons, and the two across it 0.83 each on average. These counts move charge from anions to cations, so they compare only between sites with like neighbours, and to about 0.03 electron. In our tests an imbalance of under 0.2 electron followed the gradient poorly.", "At Y and Sc, a coarser mesh of k-points may change the gradient by up to a quarter, or by 0.04 × 10²¹ V/m² where it is small."]}, "run_times": {"this_property": ["r²SCAN single point with electric field gradients (6 atoms, 2,880 k-points): 13 s on 16 vCPUs (AMD EPYC).", "r²SCAN single point with electric field gradients (6 atoms, 1,280 k-points): 21 s on 4 vCPUs (AMD EPYC).", "r²SCAN single point (6 atoms, 756 k-points): 18 s on 4 vCPUs (AMD EPYC).", "Together these used 6.1 vCPU-minutes."]}}